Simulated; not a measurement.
{"formula": "Ba2BiInTe5", "space_group": "Cmc2_1", "property": "refractive index and optical absorption", "method": {"name": "r²SCAN with spin–orbit coupling, by independent particles, with the shift that would give HSE06's gap without the coupling, and without excitons, local fields or phonons", "program": "dft", "known_error": "In our tests it missed 15 measured gaps of compounds of Tl, Pb or Bi by 0.4 eV on average, mostly too low, and eight refractive indices were 4% too high."}, "notes": ["Each transition is smeared by 0.1 eV, which limits how well an onset is placed.", "The remaining notes are on the crystal's structure and ground state.", "The ground state's two gaps alone don't show whether spin–orbit coupling has inverted the bands.", "Without spin–orbit coupling, the gap in r²SCAN+rVV10 of a compound of Pb, Bi or Po can be far wider than the real one, as it is in PbTe and Bi₂Te₃.", "With spin–orbit coupling a gap in r²SCAN+rVV10 is usually too narrow, unless the bands are inverted, so it needn't be nearer the real one than the gap without."], "values": {"refractive_index_at_long_wavelengths": 3.18, "electronic_permittivity": 10.1, "refractive_index_at_589_nm": 3.67, "refractive_index_at_589_nm_by_polarisation": {"along a": 3.6, "along b": 3.63, "along c": 3.84}, "birefringence_at_long_wavelengths": 0.342, "birefringence_at_589_nm": 0.244, "abbe_number": null, "onset_of_direct_absorption_at_1_per_μm_eV": 1.3, "onset_above_band_gap_eV": 0.11, "onset_of_direct_absorption_at_10_per_μm_eV": 1.73, "direct_absorption_at_589_nm_per_μm": 20, "efficiency_of_an_ideal_solar_cell_0.5_μm_thick_by_direct_absorption_percent": 29.8}, "structure": {"cell": {"a": 4.601, "b": 20.481, "c": 14.047}, "sites": [["Ba", "4a", 0, 0.1135, 0], ["Ba", "4a", 0, 0.1278, 0.3732], ["Bi", "4a", 0, 0.2149, 0.6637], ["In", "4a", 0, 0.4377, 0.2452], ["Te", "4a", 0, 0.0473, 0.6294], ["Te", "4a", 0, 0.2837, 0.0166], ["Te", "4a", 0, 0.3086, 0.323], ["Te", "4a", 0, 0.3583, 0.6846], ["Te", "4a", 0, 0.4962, 0.916]], "relaxed_in": "r²SCAN+rVV10", "starting_structure": "a calculated one from the Alexandria database"}, "ground_state": {"method": "r²SCAN+rVV10", "program": "dft", "energy_above_hull_meV_per_atom": 0, "magnetic_order": "none"}, "notes_on_the_results": {"notes": ["Every transition is moved up by 0.30 eV, which without the coupling would make the least direct gap 1.48 eV, as in HSE06. The coupling narrows r²SCAN's least direct gap by 0.25 eV, to 0.92 eV, which the shift makes 1.23 eV. It narrows r²SCAN's band gap by 0.20 eV, and the same change turns the 1.38 eV in HSE06 into 1.19 eV.", "The polarisations' onsets lie close together: their spread, from where one reaches 1 per μm to where all do, is 0.07 eV.", "Up to 8 eV, the mean ε₂, smoothed, has a peak of 12 at 3.8 eV.", "Light of 589 nm lies above the direct gap, so the index there is the real part of a complex one, which we haven't tested and which can change fast with the wavelength. The mean index doesn't rise from 656 nm to 486, where it is 3.83 and 3.47, so it has no Abbe number.", "Sunlight (AM1.5G) offers 40.7 mA/cm² above the band gap of 1.19 eV, of which a film 500 nm thick on a mirror, with no reflection at its front, absorbs 36.3. With only the radiative loss of a perfect absorber with that gap, a film's efficiency would be 29.8%.", "Without the coupling, by the same functional and shift, absorption would reach 1 per μm at 1.61 eV, which is 0.23 eV above its band gap of 1.38 eV; at 589 nm the absorption would be 6.4 per μm and the index 3.81; a film's efficiency would be 25.8%."]}, "run_times": {"this_property": ["r²SCAN single point (18 atoms, 20 k-points): 33 s on 4 vCPUs (AMD EPYC).", "r²SCAN single point (18 atoms, 81 k-points): 29 s on 16 vCPUs (AMD EPYC).", "r²SCAN single point with band energies, 2 runs (18 atoms, 20 k-points, bands at 27 k-points): 26 to 27 s each on 16 vCPUs (AMD EPYC).", "r²SCAN single point with band energies (18 atoms, 20 k-points, bands at 10 k-points): 54 s on 4 vCPUs (AMD EPYC).", "HSE06 single point with band energies (18 atoms, 24 k-points, bands at 5 k-points): 79 s on 32 vCPUs (AMD EPYC).", "r²SCAN+SOC single point with band energies (18 atoms, 20 k-points, with a search for the band edges over many further k-points): 56 s on 16 vCPUs (AMD EPYC).", "r²SCAN+SOC single point with independent-particle optics (18 atoms, 81 k-points, 648-point k-mesh for the optics, 264 empty bands): 62 min on 32 vCPUs (AMD EPYC).", "r²SCAN single point with independent-particle optics (18 atoms, 81 k-points, 648-point k-mesh for the optics, 132 empty bands): 21 min on 16 vCPUs (AMD EPYC).", "r²SCAN single point with independent-particle optics (18 atoms, 24 k-points, 132 empty bands): 27 min on 4 vCPUs (AMD EPYC).", "Together these used 42 vCPU-hours."]}}